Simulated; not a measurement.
{"formula": "SrCa5", "space_group": "Cmmm", "property": "electric field gradients and quadrupole couplings", "method": {"name": "r²SCAN", "program": "dft", "known_error": "In our tests on 74 crystals, 83 quadrupole couplings of various elements lay typically 10% from the measured ones, and within 25% four times in five, though small ones can be far off."}, "notes": ["The gradients are for atoms at rest. Vzz is the tensor's principal value of largest size. A coupling is the size of eQVzz/h, for the isotope's tabulated quadrupole moment Q (Stone, IAEA, INDC(NDS)-0833, 2021). A site's number counts its element's sites in the structure's order."], "caution": "Some of these results are doubtful; see the notes after them.", "structure": {"cell": {"a": 5.653, "b": 16.858, "c": 5.707}, "sites": [["Sr", "2a", 0, 0, 0], ["Ca", "2c", 0.5, 0, 0.5], ["Ca", "4i", 0, 0.33, 0], ["Ca", "4j", 0, 0.1692, 0.5]], "relaxed_in": "r²SCAN", "starting_structure": "a calculated one from the Alexandria database"}, "values": {"sites": {"Sr": {"Vzz_1e21_V_per_m2": 0.29, "asymmetry": 0.16, "isotope": "87Sr", "quadrupole_coupling_size_MHz": 2.14, "highest_NQR_line_MHz": 0.357}, "Ca1": {"Vzz_1e21_V_per_m2": -0.35, "asymmetry": 0.15, "Vzz_axis": "along b", "isotope": "43Ca", "quadrupole_coupling_size_MHz": 0.348, "highest_NQR_line_MHz": 0.075}, "Ca2": {"Vzz_1e21_V_per_m2": 0.07, "asymmetry": 0.01, "Vzz_axis": "along a", "isotope": "43Ca", "quadrupole_coupling_size_MHz": 0.065, "highest_NQR_line_MHz": 0.014}, "Ca3": {"Vzz_1e21_V_per_m2": 0.16, "asymmetry": 0.4, "Vzz_axis": "along b", "isotope": "43Ca", "quadrupole_coupling_size_MHz": 0.155, "highest_NQR_line_MHz": 0.033}}}, "ground_state": {"method": "r²SCAN", "program": "dft", "energy_above_hull_meV_per_atom": 15, "magnetic_order": "none"}, "notes_on_the_results": {"notes": ["At Ca2, a coarser mesh of k-points changes the gradient by 11%.", "At Ca3, a coarser mesh of k-points changes the gradient by 11%.", "At Sr, a coarser mesh of k-points may change the gradient by up to a quarter, or by 0.04 × 10²¹ V/m² where it is small."]}, "run_times": {"this_property": ["r²SCAN single point with electric field gradients (6 atoms, 1,536 k-points): 12 s on 16 vCPUs (AMD EPYC).", "r²SCAN single point with electric field gradients (6 atoms, 672 k-points): 23 s on 4 vCPUs (AMD EPYC).", "Together these used 4.7 vCPU-minutes."]}}